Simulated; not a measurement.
{"formula": "CuAlS2", "space_group": "I-42d", "property": "the gap in a hybrid whose exact exchange follows the crystal's screening at every distance", "method": {"name": "a range-separated dielectric-dependent hybrid, starting from the crystal as relaxed in r²SCAN", "program": "dft", "run_in": "DD-RSH-CAM with spin–orbit coupling", "in_general": "DD-RSH-CAM (Chen et al., 2018, Phys. Rev. Materials 2, 073803) has full exact exchange at short range, and at long range a share 1/ε∞, by r²SCAN. Elements beyond Ni bring spin–orbit coupling, except beside some lanthanides. Zero-point motion is omitted. On 37 semiconductors without O or Cu, at measured cells, its mean error was 0.16 eV, and plain HSE06's 0.22. Many oxides' gaps are 0.5 to 1 eV too wide. The DFT code gives the permittivity, the screening and the levels. Our own scripts fit the range, and find the band edges, taking levels between the k-mesh's points from a like hybrid of shorter range.", "caveats": ["In our tests DD-RSH-CAM gives Cu₂O its measured gap, but makes those of CuCl, CuBr and CuI 0.5 to 0.8 eV too wide."]}, "notes": ["The DFT code calculated the crystal as relaxed in r²SCAN, with no atom moved, and made its orbitals self-consistent in the dielectric-dependent hybrid DD-RSH-CAM. Here its share of exact exchange falls from 100% at short range to 16.7% at long range, and the rest is PBE's. The share is half way down when two electrons are 0.37 Å apart.", "In our tests DD-RSH-CAM gives Cu₂O its measured gap, but makes those of CuCl, CuBr and CuI 0.5 to 0.8 eV too wide."], "values": {"band_gap_by_DD-RSH-CAM_in_eV": 3.94, "excess_of_the_least_direct_gap_over_the_band_gap_by_DD-RSH-CAM_in_eV": 0, "electronic_permittivity_by_r²SCAN": 6.0, "inverse_range_of_the_screening_in_Å⁻¹": 1.29}, "structure": {"cell": {"a": 5.294, "c": 10.478}, "sites": [["Cu", "4a", 0, 0, 0], ["Al", "4b", 0, 0, 0.5], ["S", "8d", 0.2568, 0.25, 0.125]], "relaxed_in": "r²SCAN", "starting_structure": "a measured one from the Crystallography Open Database"}, "notes_on_the_results": {"notes": ["The share at long range is the inverse of the electronic permittivity, which by perturbation theory in r²SCAN is 6.00, the mean of the principal values 5.93, 6.03 and 6.03.", "The inverse range, μ = 1.29 Å⁻¹, is fitted to the screening, as calculated at 630 wavevectors in the random-phase approximation on r²SCAN's bands.", "Band gap in DD-RSH-CAM, with spin–orbit coupling: 3.94 eV, direct, at Γ. Without the coupling the band gap is the same."]}, "run_times": {"this_calculation": ["r²SCAN DFPT permittivity and Born charges with their ground state (8 atoms, 5×5×5 k-mesh, 6×6×6 k-mesh for the field's response in a reduced basis): 89 s on 16 vCPUs (AMD EPYC).", "RPA@r²SCAN dielectric matrix at one q-point with its ground state (8 atoms, 9 k-points, 1,318 empty bands, 150 eV screening cutoff): 67 s on 16 vCPUs (Intel Xeon).", "DD-RSH-CAM single point (8 atoms, 75 k-points): 21 s on 16 vCPUs (AMD EPYC).", "DD-RSH-CAM's screened stand-in single point with band energies (8 atoms, 75 k-points, bands at 5 k-points): 44 s on 16 vCPUs (Intel Xeon).", "r²SCAN+SOC single point with band energies (8 atoms, 36 k-points, with a search for the band edges over many further k-points): 39 s on 16 vCPUs (Intel Xeon).", "DD-RSH-CAM+SOC single point (8 atoms, 75 k-points): 62 s on 16 vCPUs (AMD EPYC).", "Together these used 86 vCPU-minutes."]}}